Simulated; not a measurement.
{"formula": "MgPt5", "space_group": "Cmmm", "property": "optical response and colour of a metal", "method": {"name": "r²SCAN", "program": "dft", "known_error": "In our tests on 21 metals, its reflectance near 633 nm missed the measured one by 4 percentage points in the median, but by 19 to 28 in copper, TiN and AuAl₂, and in an earlier test by 38 in VN."}, "notes": ["The spectrum is that of independent particles, without local fields or spin–orbit coupling. The free electrons' damping isn't calculated, but taken as 0.1 eV. The transitions between bands are smeared by 0.1 eV, and their lifetimes, which would smooth peaks and dips, are left out.", "A reflectance is a flat surface's at normal incidence, and the colour is that of its mirror reflection in daylight. They and ε are means over polarisations. The film is free-standing and has that mean ε, and the sunlight is AM1.5G. The sphere is far smaller than the wavelength, and a value for a range is a mean over photon energy.", "The lowest plasmon is taken as the first energy at which ε₁ rises through zero with an ε₂ under 2, or under 5 if that zero is sharp. The strongest peak of energy loss can lie far higher. Over 8 eV ε₁ often grazes zero, so the plasmon can be many eV wide, and another zero could have counted. Its energy hasn't been tested against measurement."], "structure": {"cell": {"a": 3.934, "b": 11.9, "c": 3.895}, "sites": [["Mg", "2a", 0, 0, 0], ["Pt", "2c", 0.5, 0, 0.5], ["Pt", "4i", 0, 0.3388, 0], ["Pt", "4j", 0, 0.1685, 0.5]], "relaxed_in": "r²SCAN", "starting_structure": "a calculated one from the Alexandria database"}, "values": {"unscreened_plasma_energy_of_free_electrons_eV": 4.78, "least_unscreened_plasma_energy_over_polarisations_eV": 3.82, "polarisation_of_plasmon_and_onset": "along a", "lowest_plasmon_eV": 21.92, "interband_onset_eV": null, "reflectance_percent": {"450 nm": 66, "550 nm": 70, "633 nm": 71, "650 nm": 71}, "permittivity_at_633_nm": {"ε1": -16, "ε2": 29}, "interband_ε2": {"0.5 eV": 124, "0.75 eV": 83, "1 eV": 62, "1.25 eV": 48, "1.5 eV": 41, "2 eV": 28, "3 eV": 13, "5 eV": 4.5}, "plasmonic_quality_−ε1/ε2_at_633_nm": 0.56, "colour_CIELAB": {"L*": 87, "a*": 0, "b*": 3, "C*": 3}, "sunlight_absorbed_by_an_opaque_piece_percent": 29, "daylight_through_a_10_nm_film_percent": 16, "width_of_hyperbolic_range_eV": 0.0, "absorption_of_a_small_sphere_in_water_um2_per_um3": {"400 to 700 nm": 12, "700 to 1350 nm": 2.8}, "mean_interband_ε2_from_800_to_2500_nm": 67}, "ground_state": {"method": "r²SCAN", "program": "dft", "energy_above_hull_meV_per_atom": 1, "magnetic_order": "none"}, "notes_on_the_results": {"notes": ["The DFT code found the electrons' ground state again for the spectrum, with its own PAW datasets, at the structure that an earlier build had relaxed. The spectrum's ε₁ includes, at each photon energy, the part from the empty bands above those that are summed, and from the atoms' cores where their datasets allow that.", "The free electrons' plasma energy is 4.78 eV (5.2 along a, 3.8 along b and 5.2 along c). The plasmon is given for light polarised along a, where the crystal conducts best. That polarisation's ε₁ first rises through zero at 6.18 eV, but with an ε₂ of 4.5 that is too damped to count as a plasmon. With such a loss a zero counts only if its width is under a fifth of its energy, and this one's width is 4.61 eV. The lowest zero that is sharp, or has little loss, is the plasmon at 21.92 eV.", "For light polarised along a, the ε₂ of the transitions between bands is already over 1 at 0.3 eV, the lowest energy that is looked at, so no onset is given. A clear window, in which it stays under 1 just above the plasmon, is looked for only where the plasmon lies under 5 eV.", "At 633 nm, depending on the polarisation, it reflects 73% along a, 70% along b and 71% along c, a contrast of 3 points.", "The absorption of a small sphere of it in water has no strong, clear peak between 0.5 and 5 eV, but rises to 111 μm² per μm³ by 5 eV. The sphere's plasmon needs ε₁ near −3.5 and a small ε₂.", "From 7.13 eV to 8 eV, the highest that is looked at, ε₁ is negative for one polarisation and positive for another, and that is the widest of several such stretches. But to count as hyperbolic it has to be larger in size than ε₂ in both, and no such range is 0.05 eV wide. Within that stretch it comes nearest at 7.54 eV, where ε is −0.30 + 4.5i along a, 0.28 + 4.1i along b and −0.09 + 4.6i along c.", "ε₁ only grazes zero at the plasmon of 21.92 eV, so a small change in ε₁ would remove that crossing. At energies just above the plasmon it stays under 0.02, and it turns negative again at 22.13 eV. It then stays negative to the spectrum's end, at 24.00 eV."]}, "run_times": {"this_property": ["r²SCAN single point with independent-particle optics (6 atoms, 648 k-points, 55 empty bands, k·p interpolation between 324 of the k-points): 70 s on 16 vCPUs (Intel Xeon)."]}}